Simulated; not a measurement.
{"material": "Au(001) on Sr-ended SrHfO₃(010) (orthorhombic perovskite structure)", "family": "metal films on oxides and halides", "design": {"metal": "Au(001)", "substrate": "SrHfO3(010):Sr"}, "interface": "Au(001) on Sr-ended SrHfO₃(010) (orthorhombic perovskite structure)", "metal_structure": "fcc", "model": "A clean film on a clean face, at 0 K. It is strained to a common cell with at least six of its atoms to a layer, and never to a smaller one or a multiple of that, even where the two lattices match, so it usually meets the face at many different sites. The work of adhesion is the work to part them, or twice the metal's surface energy if that is less. The contact angle follows from it by the Young–Dupré equation.", "method": "r²SCAN+rVV10 with PAW at 450 eV, in the DFT code. The learned potential PET-MAD searched for the face's reconstruction and the film's placing, and DFT relaxed the lowest that it found, with the ceramic's lower half held and the film's outer layers rigid. There is no dipole correction. Each material's crystal and surface energy, and an insulator's band edges, were calculated once beforehand, and aren't among this design's timed runs.", "check_against_measurements": {"summary": "The work of adhesion was compared with published wetting, mostly read at second hand (Harding 1970, Ogino 1973, Li 1992, Gladkikh 2015, and others). Nearly all is of liquid drops, whose works were divided by 0.78, the median ratio of the liquids' measured tensions to the calculated surface energies. On 46 pairs, changes were 0.73 J/m² off, against 0.84 for predicting none, but changes of substrate alone were no better than predicting none, and Fe, Co and Ni on silica came out about 1 J/m² too low. So the least change is supported only for a change of metal. A single contact angle, fitted to all pairs, does better, at 0.60. Pairs that reacted in the laboratory were left out, though some are allowed here, such as Ti on MgO. The angle was not scored, and the height and the barrier are unchecked. Three pairs that were found later, on Y₂O₃ and BaTiO₃, were missed by 0.4 to 0.6 J/m², and leave those figures nearly as they are. Only 16 of the listed crystals were compared, so the rest are unchecked, as are films of Sb, Bi and compounds.", "properties": {"work of adhesion": {"bar": "missed, with an error in a change of 0.73 J/m² where at most 0.45 was allowed, and 73% of signs right where 80% were needed", "least_change_taken_as_resolved": "0.8 J/m²"}}, "failed": {"a work of adhesion's change between two substrates": "an error in a change of 0.68 J/m², against a bar of 0.45 and 0.60 for predicting no change"}}, "warnings": ["This face's ending names its highest atoms, or an ionic crystal's highest cation, which needn't make up its whole outer plane."], "work_of_adhesion_J_per_m2": 0.85, "work_to_part_J_per_m2": 0.85, "work_to_part_before_sides_relax_J_per_m2": 0.97, "work_to_part_by_PET_MAD_J_per_m2": 0.56, "given_back_as_sides_relax_J_per_m2": {"film": 0.09, "ceramic": 0.03}, "contact_angle_degrees": 113, "metal_surface_energy_J_per_m2": 1.39, "ceramic_surface_energy_mean_of_both_faces_J_per_m2": 1.52, "first_layer_above_highest_ceramic_atom_angstrom": 2.61, "first_layer_to_nearest_ceramic_atom": {"Au–Sr": {"least_angstrom": 3.02, "mean_angstrom": 3.26, "film_atoms": 16, "film_atoms_near_the_least": 10, "near_means_within_angstrom": 0.35}, "Au–O": {"least_angstrom": 2.38, "mean_angstrom": 3.09, "film_atoms": 16, "film_atoms_near_the_least": 6, "near_means_within_angstrom": 0.35}, "Au–Hf": {"least_angstrom": 4.41, "mean_angstrom": 4.91, "film_atoms": 16, "film_atoms_near_the_least": 7, "near_means_within_angstrom": 0.35}}, "in_the_top_angstrom_of_a_cell_of_the_bare_face": "2 O and 2 Sr", "area_angstrom2": 133.1, "film_principal_strains": [0.0586, -0.0655], "angle_as_laid_between_film_shortest_in_plane_bond_and_face_shortest_repeat_degrees": 0.0, "k_mesh": [5, 1, 1], "electron_barrier_with_HSE06_edges_eV": 3.4, "ceramic_HSE06_gap_on_its_mesh_eV": 5.88, "barrier_range_over_the_middle_atoms_eV": 0.71, "barrier_definition": "The bulk's HSE06 conduction edge, lined up on the electrostatic potential at the slab's middle atoms, less the slab's r²SCAN+rVV10 Fermi level. The range is the span of those atoms' line-ups. That span is between single sites of a thin, relaxed slab, and isn't the mean's error. In 173 test designs the innermost atoms alone moved the mean by at most about 0.25 eV.", "bulk_HSE06_and_r2SCAN_edges_seconds_on_16_CPUs": 79, "crystals": ["SrHfO₃ is indexed in Pnma, with a = 5.781 Å, b = 8.139 Å, c = 5.754 Å, as DFT relaxed it. It started from the Materials Project's entry mp-3378, which PET-MAD relaxed first."], "structure_relaxed_by_PET_MAD": {"cell_angstrom": [[5.754, 0.0, 0.0], [0.0, 23.124, 0.0], [0.0, 0.0, 26.474]], "elements": ["Sr", "Sr", "Sr", "Sr", "Sr", "Sr", "Sr", "Sr", "O", "O", "O", "O", "O", "O", "O", "O", "O", "O", "O", "O", "O", "O", "O", "O", "Hf", "Hf", "Hf", "Hf", "Hf", "Hf", "Hf", "Hf", "O", "O", "O", "O", "O", "O", "O", "O", "Sr", "Sr", "Sr", "Sr", "Sr", "Sr", "Sr", "Sr", "O", "O", "O", "O", "O", "O", "O", "O", "O", "O", "O", "O", "O", "O", "O", "O", "Hf", "Hf", "Hf", "Hf", "Hf", "Hf", "Hf", "Hf", "O", "O", "O", "O", "O", "O", "O", "O", "Au", "Au", "Au", "Au", "Au", "Au", "Au", "Au", "Au", "Au", "Au", "Au", "Au", "Au", "Au", "Au", "Au", "Au", "Au", "Au", "Au", "Au", "Au", "Au", "Au", "Au", "Au", "Au", "Au", "Au", "Au", "Au", "Au", "Au", "Au", "Au", "Au", "Au", "Au", "Au", "Au", "Au", "Au", "Au", "Au", "Au", "Au", "Au", "Au", "Au", "Au", "Au", "Au", "Au", "Au", "Au", "Au", "Au", "Au", "Au", "Au", "Au", "Au", "Au"], "positions_angstrom": [[5.678, 17.559, 11.749], [5.667, 0.168, 11.722], [5.666, 5.973, 11.722], [5.69, 11.803, 11.747], [2.949, 20.405, 11.733], [2.964, 3.072, 11.726], [2.944, 8.91, 11.741], [2.927, 14.676, 11.754], [5.425, 20.106, 11.805], [5.443, 2.739, 11.829], [5.384, 8.513, 11.827], [5.37, 14.325, 11.801], [3.215, 22.976, 11.828], [3.191, 5.614, 11.824], [3.237, 11.434, 11.802], [3.246, 17.224, 11.808], [1.696, 19.05, 10.032], [1.704, 1.705, 10.031], [1.688, 7.484, 10.052], [1.682, 13.268, 10.056], [1.182, 21.942, 10.028], [1.172, 4.596, 10.023], [1.182, 10.371, 10.059], [1.182, 16.16, 10.055], [2.865, 0.009, 9.834], [2.861, 5.8, 9.84], [2.872, 11.591, 9.838], [2.87, 17.359, 9.832], [0.006, 20.246, 9.829], [0.011, 2.902, 9.835], [0.0, 8.693, 9.842], [-0.006, 14.478, 9.835], [4.55, 18.56, 9.518], [4.555, 1.205, 9.539], [4.551, 6.982, 9.534], [4.55, 12.776, 9.509], [4.078, 21.449, 9.526], [4.076, 4.094, 9.544], [4.076, 9.879, 9.525], [4.073, 15.67, 9.509], [2.909, 20.082, 7.725], [2.909, 2.738, 7.725], [2.909, 8.519, 7.725], [2.909, 14.3, 7.725], [5.721, 22.972, 7.725], [5.721, 5.629, 7.725], [5.721, 11.41, 7.725], [5.721, 17.191, 7.725], [2.471, 17.43, 7.725], [2.471, 0.087, 7.725], [2.471, 5.868, 7.725], [2.471, 11.649, 7.725], [0.405, 20.32, 7.725], [0.405, 2.977, 7.725], [0.405, 8.758, 7.725], [0.405, 14.539, 7.725], [4.238, 21.601, 6.043], [4.238, 4.258, 6.043], [4.238, 10.039, 6.043], [4.238, 15.82, 6.043], [4.392, 18.711, 6.042], [4.392, 1.368, 6.042], [4.392, 7.149, 6.042], [4.392, 12.93, 6.042], [0.056, 20.21, 5.801], [0.056, 2.867, 5.801], [0.056, 8.648, 5.801], [0.056, 14.429, 5.801], [2.821, 23.101, 5.801], [2.821, 5.758, 5.801], [2.821, 11.539, 5.801], [2.821, 17.32, 5.801], [1.328, 21.782, 5.5], [1.328, 4.439, 5.5], [1.328, 10.22, 5.5], [1.328, 16.001, 5.5], [1.549, 18.892, 5.503], [1.549, 1.549, 5.503], [1.549, 7.33, 5.503], [1.549, 13.111, 5.503], [5.534, 5.375, 14.789], [8.416, 5.398, 14.512], [8.014, 8.25, 14.76], [7.626, 11.14, 14.648], [7.287, 14.018, 14.711], [6.884, 16.904, 14.726], [6.536, 19.834, 14.621], [6.193, 22.714, 14.768], [5.813, 25.634, 14.486], [5.166, 8.277, 14.504], [4.732, 11.133, 14.75], [4.437, 14.044, 14.673], [9.731, 16.947, 14.635], [9.431, 19.831, 14.775], [9.044, 22.75, 14.491], [8.687, 25.611, 14.79], [4.224, 3.936, 16.831], [7.104, 3.932, 16.726], [6.773, 6.816, 16.843], [6.357, 9.685, 16.755], [6.025, 12.588, 16.816], [5.642, 15.483, 16.812], [5.277, 18.377, 16.769], [4.936, 21.286, 16.835], [4.569, 24.17, 16.711], [9.654, 6.835, 16.719], [9.249, 9.705, 16.836], [8.899, 12.607, 16.78], [8.54, 15.501, 16.792], [8.14, 18.391, 16.816], [7.833, 21.306, 16.739], [7.436, 24.172, 16.84], [5.466, 5.39, 18.924], [8.343, 5.39, 18.924], [7.984, 8.281, 18.924], [7.624, 11.171, 18.924], [7.264, 14.062, 18.924], [6.905, 16.952, 18.924], [6.545, 19.843, 18.924], [6.186, 22.733, 18.924], [5.826, 25.624, 18.924], [5.107, 8.281, 18.924], [4.747, 11.171, 18.924], [4.387, 14.062, 18.924], [9.782, 16.952, 18.924], [9.422, 19.843, 18.924], [9.062, 22.733, 18.924], [8.703, 25.624, 18.924], [4.208, 3.945, 20.974], [7.084, 3.945, 20.974], [6.725, 6.835, 20.974], [6.365, 9.726, 20.974], [6.006, 12.616, 20.974], [5.646, 15.507, 20.974], [5.286, 18.398, 20.974], [4.927, 21.288, 20.974], [4.567, 24.179, 20.974], [9.602, 6.835, 20.974], [9.242, 9.726, 20.974], [8.882, 12.616, 20.974], [8.523, 15.507, 20.974], [8.163, 18.398, 20.974], [7.804, 21.288, 20.974], [7.444, 24.179, 20.974]]}, "structure_relaxed_by_DFT": {"cell_angstrom": [[5.754, 0.0, 0.0], [0.0, 23.124, 0.0], [0.0, 0.0, 26.474]], "elements": ["Sr", "Sr", "Sr", "Sr", "Sr", "Sr", "Sr", "Sr", "O", "O", "O", "O", "O", "O", "O", "O", "O", "O", "O", "O", "O", "O", "O", "O", "Hf", "Hf", "Hf", "Hf", "Hf", "Hf", "Hf", "Hf", "O", "O", "O", "O", "O", "O", "O", "O", "Sr", "Sr", "Sr", "Sr", "Sr", "Sr", "Sr", "Sr", "O", "O", "O", "O", "O", "O", "O", "O", "O", "O", "O", "O", "O", "O", "O", "O", "Hf", "Hf", "Hf", "Hf", "Hf", "Hf", "Hf", "Hf", "O", "O", "O", "O", "O", "O", "O", "O", "Au", "Au", "Au", "Au", "Au", "Au", "Au", "Au", "Au", "Au", "Au", "Au", "Au", "Au", "Au", "Au", "Au", "Au", "Au", "Au", "Au", "Au", "Au", "Au", "Au", "Au", "Au", "Au", "Au", "Au", "Au", "Au", "Au", "Au", "Au", "Au", "Au", "Au", "Au", "Au", "Au", "Au", "Au", "Au", "Au", "Au", "Au", "Au", "Au", "Au", "Au", "Au", "Au", "Au", "Au", "Au", "Au", "Au", "Au", "Au", "Au", "Au", "Au", "Au"], "positions_angstrom": [[5.712, 17.548, 11.672], [5.69, 0.137, 11.642], [5.686, 5.96, 11.64], [5.695, 11.816, 11.688], [2.96, 20.378, 11.655], [2.953, 3.052, 11.639], [2.918, 8.927, 11.669], [2.915, 14.67, 11.677], [5.476, 20.126, 11.805], [5.454, 2.742, 11.823], [5.373, 8.511, 11.826], [5.354, 14.334, 11.788], [3.21, 22.988, 11.826], [3.173, 5.61, 11.824], [3.224, 11.442, 11.788], [3.266, 17.243, 11.805], [1.677, 19.016, 10.014], [1.663, 1.661, 10.021], [1.648, 7.448, 10.051], [1.652, 13.242, 10.041], [1.228, 21.905, 10.007], [1.216, 4.553, 10.014], [1.203, 10.343, 10.053], [1.225, 16.127, 10.051], [2.868, 0.002, 9.796], [2.859, 5.802, 9.804], [2.869, 11.595, 9.81], [2.881, 17.353, 9.802], [0.024, 20.239, 9.8], [0.018, 2.897, 9.797], [-0.003, 8.699, 9.809], [-0.004, 14.475, 9.807], [4.53, 18.592, 9.526], [4.522, 1.24, 9.539], [4.523, 7.006, 9.533], [4.526, 12.799, 9.505], [4.12, 21.479, 9.538], [4.111, 4.125, 9.549], [4.093, 9.896, 9.522], [4.105, 15.699, 9.498], [2.909, 20.082, 7.725], [2.909, 2.738, 7.725], [2.909, 8.519, 7.725], [2.909, 14.3, 7.725], [5.721, 22.972, 7.725], [5.721, 5.629, 7.725], [5.721, 11.41, 7.725], [5.721, 17.191, 7.725], [2.471, 17.43, 7.725], [2.471, 0.087, 7.725], [2.471, 5.868, 7.725], [2.471, 11.649, 7.725], [0.405, 20.32, 7.725], [0.405, 2.977, 7.725], [0.405, 8.758, 7.725], [0.405, 14.539, 7.725], [4.238, 21.601, 6.043], [4.238, 4.258, 6.043], [4.238, 10.039, 6.043], [4.238, 15.82, 6.043], [4.392, 18.711, 6.042], [4.392, 1.368, 6.042], [4.392, 7.149, 6.042], [4.392, 12.93, 6.042], [0.056, 20.21, 5.801], [0.056, 2.867, 5.801], [0.056, 8.648, 5.801], [0.056, 14.429, 5.801], [2.821, 23.101, 5.801], [2.821, 5.758, 5.801], [2.821, 11.539, 5.801], [2.821, 17.32, 5.801], [1.328, 21.782, 5.5], [1.328, 4.439, 5.5], [1.328, 10.22, 5.5], [1.328, 16.001, 5.5], [1.549, 18.892, 5.503], [1.549, 1.549, 5.503], [1.549, 7.33, 5.503], [1.549, 13.111, 5.503], [5.542, 5.423, 14.611], [8.416, 5.469, 14.193], [8.024, 8.296, 14.586], [7.654, 11.178, 14.419], [7.33, 14.072, 14.53], [6.788, 16.966, 14.557], [6.427, 19.918, 14.321], [6.135, 22.782, 14.603], [5.765, 25.714, 14.198], [5.197, 8.334, 14.206], [4.758, 11.172, 14.579], [4.497, 14.094, 14.438], [9.602, 17.008, 14.332], [9.328, 19.898, 14.61], [8.968, 22.832, 14.2], [8.636, 25.678, 14.614], [4.215, 3.976, 16.589], [7.092, 3.972, 16.478], [6.792, 6.839, 16.605], [6.362, 9.699, 16.5], [6.054, 12.615, 16.572], [5.634, 15.515, 16.587], [5.215, 18.414, 16.475], [4.898, 21.327, 16.603], [4.538, 24.221, 16.442], [9.67, 6.869, 16.444], [9.26, 9.73, 16.6], [8.926, 12.652, 16.526], [8.554, 15.56, 16.532], [8.081, 18.439, 16.586], [7.788, 21.359, 16.466], [7.414, 24.214, 16.606], [5.481, 5.402, 18.628], [8.358, 5.402, 18.628], [7.998, 8.293, 18.628], [7.638, 11.183, 18.628], [7.279, 14.074, 18.628], [6.919, 16.964, 18.628], [6.56, 19.855, 18.628], [6.2, 22.746, 18.628], [5.84, 25.636, 18.628], [5.121, 8.293, 18.628], [4.762, 11.183, 18.628], [4.402, 14.074, 18.628], [9.796, 16.964, 18.628], [9.436, 19.855, 18.628], [9.077, 22.746, 18.628], [8.717, 25.636, 18.628], [4.222, 3.957, 20.678], [7.099, 3.957, 20.678], [6.739, 6.848, 20.678], [6.38, 9.738, 20.678], [6.02, 12.629, 20.678], [5.66, 15.519, 20.678], [5.301, 18.41, 20.678], [4.941, 21.3, 20.678], [4.582, 24.191, 20.678], [9.616, 6.848, 20.678], [9.257, 9.738, 20.678], [8.897, 12.629, 20.678], [8.537, 15.519, 20.678], [8.178, 18.41, 20.678], [7.818, 21.3, 20.678], [7.459, 24.191, 20.678]]}, "run_times": ["search of a film's placings with PET-MAD (144 atoms): 120 s on 16 vCPUs (AMD EPYC).", "r²SCAN+rVV10 relaxation of a slab, 5 runs (64 to 144 atoms): 93 to 1,002 s each on 16 vCPUs (AMD EPYC).", "r²SCAN+rVV10 levels of a slab (144 atoms): 126 s on 16 vCPUs (AMD EPYC)."]}